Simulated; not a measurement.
{"film": "amorphous In–Ge oxide (In:Ge = 5:1)", "defect": "a proton", "series": "Protons in whole cells of amorphous oxides, from film to film", "method": "Plane-wave PAW DFT in our DFT code, at the one k-point (¼, ¼, ¼) and at the film's own fixed lattice. r²SCAN found the structures, with the middle of a smooth cutoff at 330 eV in the searches and then at 540 eV. HSE06, DD-PBE0 and HISS are single points at those structures, at 510 eV. DD-PBE0 has 1/ε∞ = 0.26 of exact exchange, by the film's calculated ε∞, and HISS is a double range-separated hybrid. An even number of electrons was relaxed without spin, and then tested for a lower magnetic state in r²SCAN, but not in the hybrids. \"HSE06, relaxed\" has each structure converged again in HSE06. The search alone was at the k-point (½, ½, ½). A site is named by the metals about its O in the perfect film. The proton was relaxed from three starts on every O, and from more on the lower ones, with no anneal of the film. The hydride was relaxed in holes throughout the cell, and again about the lowest. A minimum or a hop wasn't kept if its atoms that move over 0.5 Å are 20 or more, and form a chain across the cell, and so join their own images. A glass can relax for good when it's disturbed. So at low or limiting minima the defect was undone and the film relaxed, and any gain of over 0.05 eV was added back there, and at each minimum that is nearer to that film than to the first. That test can miss a gain, so a low site may still owe some of its depth to one. It can also find a gain that a form hadn't taken, which puts that form too high. At −1, H was also searched throughout the cell as a hydroxyl beside two electrons that metals trap, mostly by drawing two metals together as the O between them made way, or by making room for a lone pair on any Sn, Sb or Ge. That search was at (¼, ¼, ¼), and passed over any form whose undoing left the glass itself lower. Each such form has its own correction for images. It had no hops, so how fast it arises is unknown. The table's energies are r²SCAN single points at 540 eV on the search's structures. An O's lowest minimum may also be one that the search for hops came upon, and the low sites were searched hardest. The cell's lowest were relaxed again at 540 eV. A formation energy has the Fermi level at the same method's conduction edge, with the atoms at rest, counts O from ½O₂ and H from ½H₂, and has Kumagai and Oba's correction for a charge's images, as the mean over the cell's converged structures at that charge. The level is the Fermi level at which the lowest forms that were found at the two charges tie, wherever they lie in the cell. It's counted from that edge, so one in the gap is negative. Lengths, charges and harmonic wavenumbers are r²SCAN's. A metal counts as bonded to O and to H within 2.65 and 2.45 Å for In and 2.35 and 2.1 Å for Ge. A bond to O is broken or made if it passes that by 0.15 Å on both sides.", "film's_making": "The film is modelled by 6 cubic and periodic cells of 155 atoms, with no surface and no hydrogen of their own. They're fully oxidised (In at +3, Ge at +4), so no cation dopes them, and they have no carriers. A learned potential cooled each from a melt, at 30 K/ps from 1,900 to 700 K, at no pressure. Its cations began mixed at random, and cells so small can't show whether they would separate. 1 more of this film's cells was dropped for beginning to crystallise. r²SCAN relaxed the cells to zero pressure, though a cube keeps a shear stress, mostly of 1 to 2 GPa, and aged them: it put a vacancy (neutral, and +2) or a proton at each O, or a hydride beside each metal atom, relaxed, undid that and relaxed again, and kept forms that were over 0.04 eV lower with no O–O or metal–metal bond. A wider search can still find lower ones. A sputtered or ALD film isn't made so, and its structure may differ.", "known_errors": "The following tests are of the same methods in amorphous In–Ga–Zn oxides, and not in this film. In six cells of different compositions, r²SCAN's search for the proton went on with more starts at every O and about 70% more hops, which lowered the lowest site in one, by 0.06 eV. An anneal by a learned potential, of 32 ps at up to 900 K, then led to a deeper site in two, by 0.12 and 0.18 eV (9 and 15% of the long-range barrier), or in all six, by up to 0.5, if changes that span the cell count. None of those cells was of lowered density. Some of a site's depth in a hybrid may be a gain of the film's that r²SCAN lacks. The remaining tests were of defects at single sites in such films. Forms in five compositions were relaxed again in cells eight times as large, in r²SCAN at the lower cutoff and with no new search. Some bare vacancies then gave their electrons to the band, and fell by 0.4 to 1.5 eV (30% of r²SCAN's gap or more), so the small cell can hold forms that a film wouldn't. They were all three neutral ones whose filled level lay within 0.3 eV of the conduction edge, three of 13 from there to 0.7, and seven of nine at +1 within 0.6, but none of 13 deeper forms. With electrons kept at the defect, 39 levels moved by 0.05 eV (root mean square; 4% of that gap), and 81 formation energies by 0.06, but 20 others, in which more than five atoms move over 0.5 Å, by 0.18 (15%). At the same structures, 16 r²SCAN levels differed in VASP by 0.04 eV, and 40 formation energies by 0.07 (root mean squares; 3 and 5% of the gap). From each method's conduction edge, 29 levels lay on average 0.57 eV higher in r²SCAN than in the RPA with G₀W₀'s edge, and 0.40 higher in HSE06 (19 and 14% of G₀W₀'s gap). DD-PBE0's and HISS's differed from the RPA's by 2 and 5% of it (root mean squares), though their gaps are 17% wider. Those tests were made before the hydroxyl was searched at −1. With about twice the starts its energy stayed within 0.05 eV at 17 of 24 sites, fell at six, by up to 0.3 eV (about 25% of r²SCAN's gap), and rose at one, by 0.4. A site then also starts from the whole cell's other minima, which lowered about one in eight, by a median of 0.3 eV and up to 1.2. Others may be missed by as much. In cells eight times as large, 20 forms with two electrons trapped beside one H were relaxed again too. Five of the nine whose filled level lay over r²SCAN's conduction edge or within 0.3 eV of it gave them to the band, but none of 11 deeper ones. With their electrons kept, their levels moved by 0.05 eV (root mean square; 3% of r²SCAN's gap). With the hydroxyl, 13 r²SCAN levels differed in VASP by 0.02 eV (2% of the gap), and 11 lay on average 0.57 eV over the RPA's, HSE06's 0.36 over, DD-PBE0's 0.04 under and HISS's 0.06 over (19, 12, 1 and 2% of G₀W₀'s gap). The correction for images puts its whole charge at the H, which by a model of two point charges lowers its level by about 0.02 eV.", "lab_check": "Nothing that this method gives for defects in this film has been checked against measurements. Against six measured amorphous oxides with Sn or Mg, HSE06's gaps were on average 31% too narrow, and HISS's and DD-PBE0's 12 and 15% off (root mean squares). What follows is of the same method in oxides of In, Ga and Zn alone. We found no measured thermodynamic level or formation energy of this defect in an amorphous film, so those and their trends with composition are unchecked. r²SCAN and HSE06 make H a shallow donor in crystalline ZnO, In₂O₃ and β-Ga₂O₃, as H or muonium is observed to be, while DD-PBE0 and HISS put its (+1/−1) level 0.3 eV under β-Ga₂O₃'s conduction edge. In dense amorphous InGaZnO₄ each method makes the lowest H⁺ stabler than the lowest H⁻ up to the conduction edge, in all eight cells, and in HSE06 no neutral atom was stable at any of 58 sites, as measured carriers and muons imply. A hydroxyl beside two trapped electrons, which was searched after that check, is stabler than the cell's lowest H⁺ at the edge in one of them in DD-PBE0 and HISS, and in none in r²SCAN or HSE06. With no bar set, H⁻'s filled level there (at the 50 or so sites where it stood out from the valence band) was on average 27% shallower in HSE06 than a measured state that grows with H but may be OH's, and 3 to 6% deeper in HISS and DD-PBE0. Five of hydrogen's harmonic wavenumbers in crystalline ZnO and In₂O₃ were 5.3% from measured ones in r²SCAN (root mean square, with the stretches' anharmonicity taken out), which just misses our bar of 5%. HSE06's gap of amorphous InGaZnO₄ is 21% under measured ones, and DD-PBE0's and HISS's are 8 to 9% over.", "cell": {"name": "cell 5", "atoms": "In50 Ge10 O95", "side_Å": 12.77, "film's_density_g/cm³": 6.45, "defects_per_cm³": "5e+20"}, "table_in_r²SCAN": {"columns": "the O and its metals; and at its lowest minimum, H's distances to that O and to the next in Å, the furthest move of an atom of the film in Å, and the energy. Energies are in eV, over the table's lowest.", "rows": ["60 In4 0.983 2.02 0.4 0.99", "61 In2Ge 1.018 1.55 0.7 0.51", "62 In3 0.993 1.66 0.2 0.54", "63 In2Ge 0.979 2.12 1.1 0.64", "64 In2Ge 0.994 1.90 0.3 1.15", "65 InGe2 1.000 1.59 1.1 1.40", "66 In3Ge 0.991 2.00 0.8 1.30", "67 In3 0.974 2.18 0.6 0.97", "68 In3 0.971 2.34 0.9 0.38", "69 In2Ge 0.985 2.02 0.3 1.32", "70 In4 1.000 1.69 0.7 1.05", "71 In4 0.972 2.39 0.6 0.79", "72 In2Ge 1.033 1.53 0.4 0.92", "73 In2Ge 0.981 2.26 0.4 1.09", "74 In2Ge 1.000 1.84 0.5 0.92", "75 In3 0.997 1.74 1.0 0.39", "76 In4 1.005 1.62 1.1 0.53", "77 In2Ge 1.042 1.50 0.4 1.00", "78 In4 0.989 1.86 0.5 0.60", "79 In4 1.001 1.59 0.9 1.01", "80 In2Ge 1.017 1.69 0.3 1.55", "81 In3 0.992 1.70 0.5 0.88", "82 In4 1.013 1.61 0.5 1.07", "83 In4 1.016 1.66 0.5 1.01", "84 In4 1.014 1.59 0.3 0.88", "85 In4 0.969 2.22 0.5 0.48", "86 InGe 1.041 1.47 0.3 0.64", "88 In3 0.983 1.87 0.5 0.27", "89 In4 1.007 1.69 0.3 1.36", "90 In2Ge 1.034 1.64 0.6 1.35", "91 In3 0.967 2.37 0.5 0.60", "92 In4 0.975 2.23 0.7 0.98", "93 In3Ge 0.975 2.35 0.6 1.92", "94 In2Ge 0.979 2.32 0.9 0.74", "95 In4 1.022 1.61 1.1 0.95", "96 In3 0.974 2.02 0.7 0.92", "97 In4 0.986 1.75 0.7 1.42", "98 In4 0.989 1.82 0.8 1.24", "99 In3 0.973 1.96 0.4 0.19", "100 In3 1.006 1.57 0.7 0.25", "101 In3 0.989 1.79 0.9 0.38", "102 In3 0.975 2.19 0.6 0.66", "103 In2Ge 0.997 1.78 0.5 0.75", "104 In2Ge 1.041 1.44 0.3 1.56", "105 In3 0.973 2.26 0.2 1.21", "106 In4 0.975 2.15 0.4 1.63", "107 In3 1.001 1.65 0.5 0.49", "108 In3 0.982 1.92 0.4 0.69", "109 In4 1.023 1.60 1.5 0.55", "111 In3 0.997 1.73 0.9 0.85", "112 In3 0.996 1.60 0.6 0.72", "113 In3 0.965 2.56 0.5 0.00", "114 In4 0.974 2.03 0.3 1.19", "115 In2Ge 0.998 1.82 0.8 1.17", "116 In4 0.997 1.73 0.6 1.01", "117 In4 1.057 1.42 0.6 1.36", "118 In2Ge 1.072 1.38 0.9 0.89", "119 In3 0.976 1.96 0.3 0.34", "120 InGe 1.047 1.45 0.4 0.64", "121 In2Ge 0.972 2.23 0.7 1.00", "122 In3 1.005 1.60 0.3 0.40", "123 In3 0.972 2.34 1.0 0.53", "124 In2Ge 1.008 1.58 0.4 0.95", "125 In3 1.003 1.67 1.3 0.44", "126 In3Ge 1.005 1.68 0.6 0.59", "127 In4 1.012 1.60 0.7 1.10", "128 In4 1.011 1.54 0.5 0.96", "129 In3 0.968 2.46 0.2 0.74", "130 In4 1.023 1.57 1.1 1.01", "131 In3 0.972 2.10 1.6 0.65", "132 In3 0.975 2.10 0.3 0.63", "133 In3 0.994 1.75 1.1 0.29", "134 In4 1.042 1.44 0.7 1.20", "135 InGe2 1.004 1.74 0.3 2.06", "137 In4 0.981 1.98 1.1 0.19", "139 In2Ge 1.045 1.45 0.7 1.22", "140 In2Ge 1.006 1.59 0.4 0.85", "141 In3 1.028 1.49 0.5 0.29", "142 In3 0.994 1.71 0.7 0.71", "143 In3 0.978 2.03 0.7 0.04", "145 In3 1.004 1.65 1.0 0.26", "147 In4 1.012 1.63 0.6 0.80", "148 In2Ge 0.990 1.95 1.0 1.46", "149 In2Ge 1.011 1.63 0.8 0.62", "150 In4 0.981 1.94 0.8 0.77", "151 In4 0.980 2.16 0.6 1.62", "152 In2Ge 0.986 1.80 0.7 0.61", "153 In2Ge 1.045 1.51 0.6 0.68", "154 In2Ge 0.978 1.97 0.7 0.62"], "mean_eV": 0.85, "standard_deviation_eV": 0.41, "mean_by_metals_eV": {"In3": "0.52 at 30 sites", "In2Ge": "0.98 at 24 sites", "In4": "0.99 at 28 sites", "In3Ge": "1.27 at 3 sites"}}, "O_on_which_no_minimum_was_kept": {"In2Ge": 3, "InGe2": 2, "In3Ge": 1}, "cell's_gap_eV": {"r²SCAN": 1.22, "HSE06": 2.17, "DD-PBE0": 2.96, "HISS": 3.09, "HSE06, relaxed": 2.23}, "lowest_at_charge_+1": [{"site": "O 113 (In3)", "its_metals_in_the_perfect_film_(and_how_many_O_each_has)": "In at 2.07 Å (6 O), In at 2.08 Å (6 O), In at 2.18 Å (6 O)", "hydrogen_is": "a hydroxyl", "hydrogen": [{"nearest_O_Å": 0.965, "next_O_Å": 2.56, "between_those_O_Å": 2.89, "nearest_O's_metals": "In at 2.16 Å (6 O), In at 2.16 Å (6 O), In at 2.44 Å (6 O)", "Bader_charge_e": 0.58}], "H's_wavenumbers_cm⁻¹": [3752, 852, 606], "film's_change": {"furthest_move": "In by 0.54 Å", "move_over_0.5_Å": "1 In", "bonds_broken": "1 In–O", "bonds_made": "1 In–O"}, "atoms_within_3.5_Å_xyz": "H 0.00 0.00 0.00; O 0.89 0.05 0.38; In 1.34 -2.02 0.78; O -0.77 -2.24 0.96; O -2.57 0.18 0.21; In 2.03 1.52 -0.72; O 0.07 2.57 -0.62; In -1.74 2.15 0.54; O -0.79 1.50 2.28; O 1.75 0.22 -2.40; O 1.12 -2.55 -1.21; In 1.22 0.89 2.65; O -1.69 -1.41 -2.27; Ge -2.91 -1.02 -1.10; In -2.45 -1.43 1.86; O 2.11 -1.01 2.51", "formation_energy_eV": {"r²SCAN": -1.62, "HSE06": -1.46, "DD-PBE0": -1.13, "HISS": -1.16, "HSE06, relaxed": -1.41}}, {"site": "O 113 (In3)", "its_metals_in_the_perfect_film_(and_how_many_O_each_has)": "In at 2.07 Å (6 O), In at 2.08 Å (6 O), In at 2.18 Å (6 O)", "hydrogen_is": "a hydroxyl", "hydrogen": [{"nearest_O_Å": 0.965, "next_O_Å": 2.62, "between_those_O_Å": 2.82, "nearest_O's_metals": "In at 2.15 Å (6 O), In at 2.16 Å (6 O), In at 2.51 Å (6 O)", "Bader_charge_e": 0.57}], "H's_wavenumbers_cm⁻¹": [3768, 843, 580], "film's_change": {"furthest_move": "O by 0.20 Å"}, "atoms_within_3.5_Å_xyz": "H 0.00 0.00 0.00; O 0.84 0.05 0.47; In 1.33 -2.00 0.91; In 2.00 1.53 -0.59; O 0.03 2.57 -0.48; O -0.85 -2.31 0.92; O -2.77 0.24 0.41; O 1.70 0.23 -2.28; In -1.78 2.16 0.68; O -0.83 1.51 2.41; O 1.07 -2.58 -1.08; O -1.78 -1.29 -2.06; In 1.18 0.93 2.80; Ge -3.07 -0.91 -0.96; In -0.88 -3.07 -1.31; O 1.99 -0.99 2.65", "formation_energy_eV": {"r²SCAN": -1.58, "HSE06": -1.43, "DD-PBE0": -1.1, "HISS": -1.13, "HSE06, relaxed": -1.4}}], "lowest_H⁻_at_charge_−1,_from_163_starts": [{"hydrogen_is": "H on metal", "hydrogen": [{"nearest_O_Å": 2.376, "its_metals": "In at 1.68 Å (4 O)", "Bader_charge_e": -0.27}], "H's_wavenumbers_cm⁻¹": [1951, 708, 401], "film's_change": {"furthest_move": "O by 0.88 Å", "move_over_0.5_Å": "4 O and 1 In", "bonds_broken": "4 In–O and 1 Ge–O", "bonds_made": "4 In–O"}, "atoms_within_3.5_Å_xyz": "H 0.00 0.00 0.00; In 1.28 0.27 -1.05; O -1.81 1.51 -0.32; O 0.29 -2.26 1.02; O -1.29 0.09 2.29; Ge -2.41 0.65 1.12; O 2.71 -0.62 0.40; Ge -1.86 0.83 -1.95; O -1.82 -0.94 -1.97; O -0.22 1.28 -2.56; Ge 2.00 -2.14 1.01; O 1.16 1.52 2.45; O 1.42 -1.51 -2.40; O 0.98 3.05 -0.23", "formation_energy_eV": {"r²SCAN": 1.2, "HSE06": 0.92, "DD-PBE0": 0.54, "HISS": 0.27, "HSE06, relaxed": 0.85}}, {"hydrogen_is": "H on metal", "hydrogen": [{"nearest_O_Å": 2.367, "its_metals": "In at 1.69 Å (4 O)", "Bader_charge_e": -0.28}], "H's_wavenumbers_cm⁻¹": [1876, 772, 520], "film's_change": {"furthest_move": "O by 0.79 Å", "move_over_0.5_Å": "3 O and 1 In", "bonds_broken": "3 In–O and 1 Ge–O", "bonds_made": "2 In–O"}, "atoms_within_3.5_Å_xyz": "H 0.00 0.00 0.00; In 1.16 1.17 -0.37; O 0.24 -1.83 1.48; O -1.73 1.88 0.09; O -1.88 -0.54 -1.67; O 2.53 0.02 0.96; Ge -1.87 1.23 -1.55; O -0.24 1.75 -2.15; Ge 1.94 -1.59 1.45; O 1.48 -1.19 -2.27; O -1.23 0.50 2.68; Ge -2.37 1.05 1.53; In -0.45 -1.94 -2.41; O 0.99 3.31 0.28", "formation_energy_eV": {"r²SCAN": 1.23, "HSE06": 0.98, "DD-PBE0": 0.61, "HISS": 0.37, "HSE06, relaxed": 0.93}}], "level_(+1/−1)_with_H⁻_alone_at_−1,_from_the_conduction_edge_eV": {"r²SCAN": 1.41, "HSE06": 1.19, "DD-PBE0": 0.84, "HISS": 0.72, "HSE06, relaxed": 1.13}, "methods_agree_on_its_sign": true, "lowest_hydroxyls_beside_two_trapped_electrons_at_charge_−1,_from_348_starts": [{"hydrogen_is": "a hydroxyl", "hydrogen": [{"nearest_O_Å": 0.995, "next_O_Å": 1.68, "between_those_O_Å": 2.66, "nearest_O's_metals": "In at 2.22 Å (6 O), In at 2.24 Å (6 O), In at 2.43 Å (5 O)", "Bader_charge_e": 0.61}], "trapped_electrons": {"of_the_highest_filled_level": "In with 5 O has 24% (and gains 0.70 e), In with 4 O has 13% (and gains 0.38 e)", "closest_of_those_metals": "In–In at 2.88 Å, against 3.34 in the perfect film"}, "H's_wavenumbers_cm⁻¹": [3090, 1128, 945], "film's_change": {"furthest_move": "O by 2.42 Å", "move_over_0.5_Å": "3 O", "bonds_broken": "3 In–O", "bonds_made": "6 In–O and 1 Ge–O"}, "atoms_within_3.5_Å_xyz": "H 0.00 0.00 0.00; O -0.89 0.33 -0.31; O 1.34 -0.71 0.71; In 0.92 -2.31 -0.60; In -0.61 2.54 -0.34; In -2.05 -0.17 1.77; O 1.49 2.28 0.61; In -1.99 -0.68 -1.97; O -1.07 -2.43 -1.25; O -1.48 2.07 1.60; In 0.98 -0.76 2.76; O 1.84 -1.13 -2.17; In 2.98 0.79 0.58; O 0.43 2.58 -2.11; O -2.15 1.32 -2.41; O -0.54 0.60 3.40", "formation_energy_eV": {"r²SCAN": 0.09, "HSE06": 0.02, "DD-PBE0": -0.31, "HISS": -0.1, "HSE06, relaxed": -0.01}, "notes": ["Here, in r²SCAN, the highest filled level lies over the conduction edge or within 0.3 eV of it, so in a larger cell the band may take its electrons.", "The film doesn't go back once this form is undone, but in r²SCAN stays 0.45 eV over where it began, which could hide a gain of its own."]}, {"hydrogen_is": "a hydroxyl", "hydrogen": [{"nearest_O_Å": 0.985, "next_O_Å": 1.76, "between_those_O_Å": 2.7, "nearest_O's_metals": "In at 2.07 Å (5 O), In at 2.21 Å (5 O)", "Bader_charge_e": 0.62}], "trapped_electrons": {"of_the_highest_filled_level": "Ge with 3 O has 33% (and gains 1.04 e)"}, "H's_wavenumbers_cm⁻¹": [3348, 1078, 874], "film's_change": {"furthest_move": "O by 1.45 Å", "move_over_0.5_Å": "12 O, 5 In and 1 Ge", "bonds_broken": "8 In–O and 1 Ge–O", "bonds_made": "9 In–O and 1 Ge–O"}, "atoms_within_3.5_Å_xyz": "H 0.00 0.00 0.00; O 0.69 0.28 0.65; O -1.59 -0.47 -0.60; O 1.13 -0.13 -1.99; In -0.28 1.69 1.82; In 2.53 0.76 -0.47; O 1.73 -2.35 -0.37; Ge 1.16 -1.92 -1.99; Ge 0.18 2.97 -0.88; In -2.37 -2.14 0.47; Ge -3.01 0.25 -1.32; O -1.62 0.67 2.96; O 1.97 2.75 -0.71", "formation_energy_eV": {"r²SCAN": 0.2, "HSE06": 0.06, "DD-PBE0": -0.28, "HISS": -0.33, "HSE06, relaxed": -0.18}, "notes": ["Here, in r²SCAN, the highest filled level lies over the conduction edge or within 0.3 eV of it, so in a larger cell the band may take its electrons.", "The film doesn't go back once this form is undone, but in r²SCAN stays 0.06 eV over where it began, which could hide a gain of its own."]}, {"hydrogen_is": "a hydroxyl", "hydrogen": [{"nearest_O_Å": 0.984, "next_O_Å": 1.82, "between_those_O_Å": 2.77, "nearest_O's_metals": "In at 2.10 Å (5 O), In at 2.19 Å (5 O)", "Bader_charge_e": 0.61}], "trapped_electrons": {"of_the_highest_filled_level": "Ge with 3 O has 37% (and gains 1.06 e)"}, "H's_wavenumbers_cm⁻¹": [3352, 958, 902], "film's_change": {"furthest_move": "Ge by 1.97 Å", "move_over_0.5_Å": "1 Ge, 11 O and 5 In", "bonds_broken": "7 In–O and 2 Ge–O", "bonds_made": "6 In–O and 1 Ge–O"}, "atoms_within_3.5_Å_xyz": "H 0.00 0.00 0.00; O -0.66 -0.64 0.33; O 0.86 1.58 -0.30; In -2.43 0.49 0.48; O 1.93 -0.03 1.91; Ge 0.32 0.16 2.71; In -1.31 -2.23 -1.03; In 2.80 0.85 0.22; O -1.99 2.09 -0.93; O -2.82 -0.53 -1.39; In 0.20 2.40 -2.13; O 0.63 -2.98 -1.11; O 2.94 -0.39 -1.38", "formation_energy_eV": {"r²SCAN": 0.37, "HSE06": 0.3, "DD-PBE0": -0.04, "HISS": 0.05, "HSE06, relaxed": 0.26}, "notes": ["The film doesn't go back once this form is undone, but in r²SCAN stays 0.24 eV over where it began, which could hide a gain of its own."]}], "that_level_with_the_lower_of_H⁻_and_a_hydroxyl_beside_two_trapped_electrons_eV": {"r²SCAN": 0.85, "HSE06": 0.74, "DD-PBE0": 0.41, "HISS": 0.42, "HSE06, relaxed": 0.61}, "methods_agree_on_that_one's_sign": true, "note_on_it": "In r²SCAN it rests on a shallow trap, whose electrons the band may take in a larger cell.", "notes": ["The defect was undone at 52 minima of charge +1, and the film gained under 0.05 eV at each."], "run_times": ["rough r²SCAN relaxations of a search, in our DFT code, 169 runs (155 to 156 atoms): 59 to 4,450 s each on 4 vCPUs (AMD EPYC, AMD EPYC 9755, Intel Xeon).", "r²SCAN single points at the search's sites, with the search for lower states, in our DFT code, 4 runs (156 atoms): 61 to 133 s each on one H100.", "r²SCAN relaxation and single point, in our DFT code, 15 runs (155 to 156 atoms): 190 to 792 s each on 8 vCPUs (AMD EPYC 9755, Intel Xeon).", "single points in HSE06, DD-PBE0, HISS, with the search for lower states, in our DFT code, 20 runs (155 to 156 atoms): 36 to 70 s each on one H100.", "HSE06 relaxation and single point, in our DFT code, 12 runs (155 to 156 atoms): 21 to 28 s each on one H100.", "single points in r²SCAN, HSE06, DD-PBE0, HISS, with the search for lower states, in our DFT code (155 atoms): 113 s on one H100.", "single points in HSE06, with the search for lower states, in our DFT code (155 atoms): 34 s on one H100.", "the whole cell's rough r²SCAN force constants, by finite differences, in our DFT code, 13 runs (156 atoms): 114 to 150 s each on one H100.", "r²SCAN saddle search and single point, in our DFT code, 8 runs (156 atoms): 209 to 764 s each on 8 vCPUs (AMD EPYC, Intel Xeon).", "HSE06 saddle search and single point, in our DFT code, 8 runs (156 atoms): 28 to 58 s each on one H100.", "the molecule H₂ in each method, in our DFT code (2 atoms): 46 s on one H200.", "r²SCAN force constants by finite differences, in our DFT code, 10 runs (156 atoms): 174 to 1,054 s each on 8 vCPUs (AMD EPYC 9755, Intel Xeon)."]}